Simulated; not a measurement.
{"formula": "NbRhAl", "space_group": "P6_3/mmc", "property": "electric field gradients and quadrupole couplings", "method": {"name": "r²SCAN", "program": "dft", "known_error": "In our tests on 74 crystals, 83 quadrupole couplings of various elements lay typically 10% from the measured ones, and within 25% four times in five, though small ones can be far off."}, "notes": ["The gradients are for atoms at rest. Vzz is the tensor's principal value of largest size. A coupling is the size of eQVzz/h, for the isotope's tabulated quadrupole moment Q (Stone, IAEA, INDC(NDS)-0833, 2021)."], "caution": "Some of these results are doubtful; see the notes after them.", "structure": {"cell": {"a": 4.492, "c": 5.218}, "sites": [["Nb", "2a", 0, 0, 0], ["Rh", "2c", "1/3", "2/3", 0.25], ["Al", "2d", "1/3", "2/3", 0.75]], "relaxed_in": "r²SCAN", "starting_structure": "a calculated one from the Alexandria database"}, "values": {"sites": {"Nb": {"Vzz_1e21_V_per_m2": 5.25, "asymmetry": 0.0, "isotope": "93Nb", "quadrupole_coupling_size_MHz": 40.6, "highest_NQR_line_MHz": 6.77}, "Rh": {"Vzz_1e21_V_per_m2": 2.75, "asymmetry": 0.0}, "Al": {"Vzz_1e21_V_per_m2": 0.69, "asymmetry": 0.0, "Vzz_axis": "along c (towards a neighbouring Rh)", "isotope": "27Al", "quadrupole_coupling_size_MHz": 2.44, "highest_NQR_line_MHz": 0.732}}}, "ground_state": {"method": "r²SCAN", "program": "dft", "energy_above_hull_meV_per_atom": 91, "magnetic_order": "none"}, "notes_on_the_results": {"notes": ["By Löwdin's projections, Al's p orbital along the axis of Vzz holds 0.75 electrons, and the two across it 0.79 each on average. These counts move charge from anions to cations, so they compare only between sites with like neighbours, and to about 0.03 electron. In our tests an imbalance of under 0.2 electron followed the gradient poorly.", "At Nb and Rh, a coarser mesh of k-points may change the gradient by up to a quarter, or by 0.04 × 10²¹ V/m² where it is small."]}, "run_times": {"this_property": ["r²SCAN single point with electric field gradients, 2 runs (6 atoms): 9 s (2,352 k-points) and 15 s (5,184 k-points) on 4 vCPUs (AMD EPYC).", "r²SCAN single point (6 atoms, 1,210 k-points): 7 s on 4 vCPUs (AMD EPYC).", "Together these used 2.1 vCPU-minutes."]}}